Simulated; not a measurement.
{"formula": "K2LiInBi2", "space_group": "Ibam", "property": "spin–orbit splittings at the band edges", "method": {"name": "r²SCAN with spin–orbit coupling", "program": "dft", "known_error": "In our tests on 11 semiconductors with no atom heavier than tellurium, r²SCAN's split-off energies were typically 5% under the measured ones (in Carrier and Wei, arXiv:cond-mat/0403409), while its gaps are usually too narrow, and its spin splittings have had only one test against measurement (Sakano et al., arXiv:1205.3005)."}, "notes": ["The bands, and so the gap, were made self-consistent with spin–orbit coupling, with no atom moved.", "The remaining notes are on the crystal's structure and ground state.", "Without spin–orbit coupling, the gap in r²SCAN+rVV10 of a compound of Pb, Bi or Po can be far wider than the real one, as it is in PbTe and Bi₂Te₃.", "With spin–orbit coupling a gap in r²SCAN+rVV10 is usually too narrow, so it needn't be nearer the real one than the gap without."], "values": {"r²SCAN_gap_without_the_coupling_eV": 0.45, "r²SCAN_gap_with_the_coupling_eV": 0.0}, "structure": {"cell": {"a": 6.879, "b": 16.38, "c": 7.041}, "sites": [["K", "8j", 0.2469, 0.1695, 0], ["Li", "4a", 0, 0, 0.25], ["In", "4b", 0.5, 0, 0.25], ["Bi", "8j", 0.2468, 0.3954, 0]], "relaxed_in": "r²SCAN+rVV10", "starting_structure": "a calculated one from the Alexandria database"}, "ground_state": {"method": "r²SCAN+rVV10", "program": "dft", "energy_above_hull_meV_per_atom": 0, "magnetic_order": "none"}, "notes_on_the_results": {"notes": ["With the coupling any gap is under 0.05 eV in this functional, so there are no band edges to tell of.", "The remaining notes are on the crystal's structure and ground state.", "Spin–orbit coupling takes the ground state's density of states at the Fermi level from 0.00 to 0.03 per eV per atom."]}, "run_times": {"this_property": ["r²SCAN single point, 2 runs (12 atoms): 17 s (32 k-points) and 29 s (120 k-points) on 4 vCPUs (Intel Xeon).", "r²SCAN single point with band energies (12 atoms, 64 k-points, bands at 59 k-points): 15 s on 16 vCPUs (Intel Xeon).", "r²SCAN single point with band energies, 2 runs (12 atoms, 64 k-points): 24 s (bands at 8 k-points) and 24 s (bands at 7 k-points) on 4 vCPUs (Intel Xeon).", "r²SCAN+SOC single point with band energies (12 atoms, 36 k-points, with a search for the band edges over many further k-points): 42 s on 16 vCPUs (Intel Xeon).", "Together these used 21 vCPU-minutes."]}}